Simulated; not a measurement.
{"material": "amorphous Lu₂Ti₂O₇ on GaN", "family": "amorphous insulators on GaN and silicon carbide", "design": {"channel": "GaN", "host": "Lu", "guest": "Ti", "share": 0.5, "nitrogen": 0}, "what": "one cell of amorphous Lu₂Ti₂O₇", "formula": "Lu18Ti18O63", "method": "Quenched from the melt with the learned potential PET-MAD, which also gave the vibrations, and relaxed with its cell in r²SCAN (our DFT code). The gap with vibrations is from one snapshot, so its difference from the gap at rest is noisy. A gap is at Γ. It passes over one filled level for every 20 anions, and up to as many empty ones that are spread over fewer than ten atoms. The optical permittivity is from r²SCAN in VASP.", "check_against_measurements": {"summary": "Barriers for holes were compared with 18 photoemission values from three groups, mostly of simple oxides on GaN. A change of insulator within one group's values was 0.63 eV off, against 1.03 eV for predicting no change, but among the metal oxides alone it was hardly better than predicting no change. Barriers for electrons failed the same check (1.6 eV off, no better than no change), and oxynitrides, the interface's own dipole and the other properties are unchecked.", "properties": {"barrier for holes": {"bar": "missed, with an error in a change of 0.63 eV, where 0.5 was allowed and predicting no change gives 1.03", "least_change_taken_as_resolved": "0.65 eV"}}, "failed": {"barrier for electrons": "an error in a change of 1.63 eV, against a bar of 0.50 and 1.60 for predicting no change"}}, "known_limit": "Against 12 measured cases on GaN and SiC, ten of this method's conduction edges were within about 0.8 eV, as often high as low. MgO's was about 3 eV too low, and that of an oxide of Al and Ti 1.5 eV too high. So a change in the barrier for electrons between insulators was no better than predicting none.", "caveats": ["By our own rule, a cell is partly crystallised if its cations' strongest Bragg peak is over half a perfect crystal's. Glassy ones have 0.15 to 0.4 of it, and some lie between.", "The hybrid's gaps of these glasses can miss those of real films by about 2 eV either way. Silica's is 9.9 eV against a measured 8.9 (Afanas'ev and Stesmans, 2000), and MgO's barriers on GaN are 2.3 eV for holes and 0.1 for electrons, against a measured 1.2 and 2.8 (Supardan and colleagues, 2019)."], "quench_ps": 14.4, "partly_crystallised": false, "density_g_cm3": 6.55, "optical_permittivity_zz": 4.262, "gap_ev": {"r2scan": 3.307, "hse06": 4.793, "dielectric_dependent_pbe0": 5.232, "dielectric_dependent_pbe0_with_vibrations": 5.132}, "cations": {"Lu": {"anions_around": 6.722, "median_bond_angstrom": 2.253}, "Ti": {"anions_around": 5.389, "median_bond_angstrom": 1.914}}, "largest_force_left_ev_angstrom": 0.045, "structure_from_learned_potential": {"lattice_angstrom": [[10.84, 0.0, 0.0], [0.0, 10.84, 0.0], [0.0, 0.0, 10.84]], "sites_fractional": [["O", 0.3289, 0.2666, 0.4922], ["Lu", 0.7104, 0.8594, 0.3721], ["Lu", 0.2757, 0.0276, 0.152], ["O", 0.9362, 0.0122, 0.5258], ["O", 0.1412, 0.5834, 0.9577], ["O", 0.357, 0.8224, 0.8023], ["O", 0.5929, 0.9473, 0.9468], ["Lu", 0.6943, 0.3361, 0.4043], ["O", 0.4412, 0.0247, 0.4813], ["O", 0.5281, 0.471, 0.1128], ["Ti", 0.3061, 0.1045, 0.4299], ["O", 0.7977, 0.2301, 0.2496], ["O", 0.7334, 0.0542, 0.3686], ["O", 0.2093, 0.5934, 0.7336], ["O", 0.3579, 0.5306, 0.5525], ["Lu", 0.1629, 0.612, 0.5339], ["O", 0.3061, 0.69, 0.1913], ["O", 0.8545, 0.4434, 0.3908], ["Ti", 0.6734, 0.8009, 0.6528], ["O", 0.7742, 0.9002, 0.7757], ["O", 0.848, 0.8023, 0.026], ["Lu", 0.7777, 0.0823, 0.6463], ["O", 0.7107, 0.662, 0.2874], ["O", 0.6649, 0.1752, 0.7911], ["Ti", 0.6566, 0.1206, 0.2253], ["O", 0.9432, 0.1193, 0.7581], ["O", 0.2881, 0.1861, 0.267], ["O", 0.5187, 0.8199, 0.3168], ["Ti", 0.7094, 0.2762, 0.9184], ["Ti", 0.9808, 0.3733, 0.4851], ["Lu", 0.4495, 0.2966, 0.1398], ["Ti", 0.9539, 0.9065, 0.1496], ["O", 0.1228, 0.8609, 0.1492], ["O", 0.0565, 0.306, 0.6301], ["O", 0.9312, 0.6101, 0.8278], ["O", 0.7649, 0.5519, 0.0163], ["O", 0.199, 0.07, 0.558], ["Lu", 0.5797, 0.57, 0.9536], ["O", 0.5823, 0.7228, 0.088], ["O", 0.3743, 0.8986, 0.0399], ["O", 0.3653, 0.1484, 0.0004], ["Ti", 0.9657, 0.284, 0.7752], ["Lu", 0.9422, 0.2063, 0.1189], ["O", 0.8796, 0.3056, 0.9507], ["Ti", 0.782, 0.6748, 0.1331], ["Ti", 0.9039, 0.1167, 0.397], ["Lu", 0.9635, 0.4995, 0.0133], ["O", 0.5676, 0.4917, 0.4016], ["Ti", 0.2594, 0.4727, 0.8892], ["Ti", 0.2085, 0.7776, 0.2933], ["O", 0.3625, 0.3735, 0.7695], ["Lu", 0.4106, 0.0009, 0.8569], ["O", 0.044, 0.3708, 0.1338], ["O", 0.6241, 0.6553, 0.7577], ["Ti", 0.4234, 0.8594, 0.4488], ["Ti", 0.7678, 0.9288, 0.9461], ["O", 0.2769, 0.9422, 0.3335], ["O", 0.6989, 0.9451, 0.1629], ["O", 0.2861, 0.3697, 0.0223], ["O", 0.069, 0.7773, 0.6419], ["Ti", 0.5417, 0.8968, 0.1093], ["Lu", 0.8988, 0.6324, 0.3811], ["O", 0.7707, 0.7161, 0.5455], ["Ti", 0.5173, 0.2873, 0.7309], ["O", 0.4322, 0.147, 0.7195], ["Lu", 0.2629, 0.7492, 0.9854], ["O", 0.121, 0.4503, 0.426], ["Ti", 0.2148, 0.2095, 0.9496], ["Lu", 0.8119, 0.5582, 0.6897], ["O", 0.9273, 0.6059, 0.1761], ["Lu", 0.4117, 0.6609, 0.7089], ["Lu", 0.1767, 0.3514, 0.2712], ["Lu", 0.4971, 0.6043, 0.2492], ["O", 0.5974, 0.3886, 0.8631], ["O", 0.5615, 0.3318, 0.5774], ["O", 0.8779, 0.034, 0.0123], ["O", 0.5581, 0.2401, 0.2992], ["Lu", 0.0777, 0.9742, 0.6841], ["O", 0.8313, 0.3682, 0.728], ["O", 0.3605, 0.4347, 0.2974], ["Ti", 0.4261, 0.4159, 0.4583], ["O", 0.0849, 0.6963, 0.3655], ["O", 0.1256, 0.1317, 0.0605], ["O", 0.2089, 0.0984, 0.8142], ["O", 0.4916, 0.0436, 0.1874], ["Lu", 0.2427, 0.2404, 0.6686], ["O", 0.8832, 0.8218, 0.2738], ["O", 0.5073, 0.7816, 0.5804], ["O", 0.8309, 0.232, 0.5128], ["O", 0.6425, 0.2131, 0.0575], ["O", 0.6729, 0.9396, 0.5621], ["O", 0.2965, 0.7463, 0.452], ["O", 0.9694, 0.0442, 0.2436], ["Ti", 0.0744, 0.6938, 0.7894], ["O", 0.9658, 0.5462, 0.5672], ["O", 0.0292, 0.2403, 0.3724], ["O", 0.1222, 0.3364, 0.8541], ["O", 0.1083, 0.8298, 0.8761], ["O", 0.3832, 0.5922, 0.9071]]}, "structure_after_r2scan": {"lattice_angstrom": [[10.883, 0.083, 0.03], [0.083, 10.881, 0.048], [0.03, 0.048, 10.746]], "sites_fractional": [["O", 0.3298, 0.2671, 0.4935], ["Lu", 0.7093, 0.8534, 0.3768], ["Lu", 0.276, 0.0284, 0.1543], ["O", 0.9413, 0.0108, 0.5297], ["O", 0.1399, 0.5872, 0.9594], ["O", 0.3493, 0.8258, 0.7999], ["O", 0.5881, 0.9493, 0.9429], ["Lu", 0.6935, 0.3332, 0.4042], ["O", 0.4448, 0.025, 0.4769], ["O", 0.5291, 0.4708, 0.1113], ["Ti", 0.3081, 0.1064, 0.4319], ["O", 0.7936, 0.2302, 0.2487], ["O", 0.7392, 0.0451, 0.36], ["O", 0.2082, 0.5937, 0.7336], ["O", 0.3566, 0.5296, 0.5524], ["Lu", 0.1631, 0.61, 0.5316], ["O", 0.3104, 0.6924, 0.1907], ["O", 0.8503, 0.4427, 0.3993], ["Ti", 0.6733, 0.8046, 0.6569], ["O", 0.7707, 0.8984, 0.7812], ["O", 0.8522, 0.8032, 0.0283], ["Lu", 0.7822, 0.0776, 0.6527], ["O", 0.7129, 0.6611, 0.2865], ["O", 0.6679, 0.1776, 0.7911], ["Ti", 0.6558, 0.1183, 0.2249], ["O", 0.9476, 0.118, 0.7609], ["O", 0.2886, 0.1864, 0.2684], ["O", 0.5195, 0.8171, 0.3168], ["Ti", 0.7075, 0.2767, 0.9197], ["Ti", 0.9828, 0.3717, 0.4852], ["Lu", 0.4499, 0.2979, 0.1403], ["Ti", 0.9557, 0.9047, 0.1533], ["O", 0.1255, 0.8606, 0.1487], ["O", 0.059, 0.3029, 0.6292], ["O", 0.9302, 0.6108, 0.8244], ["O", 0.7649, 0.5526, 0.0124], ["O", 0.2041, 0.0695, 0.5627], ["Lu", 0.5791, 0.5716, 0.9508], ["O", 0.584, 0.7224, 0.0852], ["O", 0.3725, 0.9002, 0.038], ["O", 0.3663, 0.1516, 0.0019], ["Ti", 0.9664, 0.2828, 0.7761], ["Lu", 0.9413, 0.2051, 0.1206], ["O", 0.8763, 0.3051, 0.9501], ["Ti", 0.7809, 0.673, 0.1292], ["Ti", 0.9047, 0.1125, 0.4], ["Lu", 0.9638, 0.4987, 0.0088], ["O", 0.5663, 0.4901, 0.3991], ["Ti", 0.2594, 0.4764, 0.891], ["Ti", 0.2111, 0.7775, 0.2944], ["O", 0.3607, 0.3711, 0.774], ["Lu", 0.4073, 0.0023, 0.8558], ["O", 0.0397, 0.369, 0.1326], ["O", 0.6219, 0.6559, 0.7563], ["Ti", 0.4219, 0.8609, 0.4468], ["Ti", 0.7656, 0.9314, 0.9558], ["O", 0.2764, 0.9419, 0.3363], ["O", 0.6986, 0.9448, 0.1496], ["O", 0.2827, 0.3722, 0.028], ["O", 0.0706, 0.7773, 0.6383], ["Ti", 0.5393, 0.8972, 0.1059], ["Lu", 0.9014, 0.6299, 0.3779], ["O", 0.7697, 0.7186, 0.545], ["Ti", 0.518, 0.2876, 0.7315], ["O", 0.4363, 0.1474, 0.7192], ["Lu", 0.2584, 0.753, 0.9847], ["O", 0.1183, 0.4494, 0.4215], ["Ti", 0.2152, 0.2139, 0.9532], ["Lu", 0.8129, 0.5588, 0.6854], ["O", 0.9271, 0.6042, 0.1731], ["Lu", 0.4094, 0.6658, 0.7057], ["Lu", 0.1765, 0.351, 0.2663], ["Lu", 0.4981, 0.6051, 0.2478], ["O", 0.5982, 0.3908, 0.8603], ["O", 0.5595, 0.3329, 0.5769], ["O", 0.8782, 0.035, 0.0141], ["O", 0.5566, 0.236, 0.3013], ["Lu", 0.0841, 0.972, 0.6915], ["O", 0.8361, 0.3695, 0.7213], ["O", 0.3595, 0.4341, 0.2956], ["Ti", 0.4251, 0.4154, 0.4568], ["O", 0.0878, 0.6934, 0.3608], ["O", 0.1266, 0.1334, 0.0635], ["O", 0.212, 0.1005, 0.8179], ["O", 0.4914, 0.0388, 0.191], ["Lu", 0.2451, 0.2404, 0.6711], ["O", 0.8842, 0.8223, 0.2793], ["O", 0.5078, 0.7884, 0.5821], ["O", 0.8238, 0.2223, 0.5135], ["O", 0.637, 0.2124, 0.0573], ["O", 0.6755, 0.9424, 0.5632], ["O", 0.2975, 0.7455, 0.455], ["O", 0.972, 0.0427, 0.2445], ["Ti", 0.0721, 0.6949, 0.7868], ["O", 0.9687, 0.5488, 0.5656], ["O", 0.0263, 0.2398, 0.3718], ["O", 0.119, 0.3401, 0.8565], ["O", 0.1035, 0.833, 0.8721], ["O", 0.382, 0.5947, 0.9061]]}, "run_times": ["r²SCAN and HSE06 on the channel's crystal in our DFT code (4 atoms): 11 s on 16 vCPUs (Intel Xeon).", "melt, quench and vibrations of the glass with PET-MAD, 6 runs (99 atoms): 844 to 4,492 s each on 4 vCPUs (AMD EPYC, Intel Xeon).", "r²SCAN relaxation of the glass in our DFT code, 6 runs (99 atoms): 146 to 550 s each on 16 vCPUs (AMD EPYC, Intel Xeon).", "levels of the glass in our DFT code, once with HSE06 and twice with dielectric-dependent PBE0, 6 runs (99 atoms): 419 to 1,345 s each on 16 vCPUs (AMD EPYC, Intel Xeon).", "melt and quench of the insulator on the channel with PET-MAD, 10 runs (287 atoms): 708 to 1,619 s each on 16 vCPUs (AMD EPYC, Intel Xeon).", "r²SCAN relaxation of the stack in our DFT code, 10 runs (377 atoms): 442 to 750 s each on 16 vCPUs (AMD EPYC, Intel Xeon)."]}